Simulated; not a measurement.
{"formula": "Zn2PN3", "space_group": "Cmc2_1", "property": "relaxed structure and ground state", "method": {"name": "BEEF-vdW", "program": "VASP 6.6.1", "in_general": "The crystal is relaxed with density functional theory in VASP, a plane-wave PAW code, using BEEF-vdW, a nonlocal van der Waals functional that was trained on molecules, solids and surfaces, with spin. DFT starts from a learned potential's guess (PET-MAD or PET-OMat) where that lies near the starting structure, and from the starting structure too where the guess goes far. A few collinear magnetic orders are tried wherever a moment survives, and the relaxation keeps the starting symmetry unless such an order lowers it. All this is at 0 K, for perfectly ordered crystals, without zero-point energy, spin–orbit coupling or a Hubbard U. VASP gives the energies, forces and stresses, and our own optimiser moves the atoms and the cell, with the stress corrected for the finite cutoff."}, "structure": {"cell": {"a": 9.433, "b": 5.518, "c": 4.993}, "sites": [["Zn", "8b", 0.1648, 0.1581, 0], ["P", "4a", 0, 0.3414, 0.4846], ["N", "4a", 0, 0.3825, 0.8299], ["N", "8b", 0.1438, 0.1975, 0.4037]], "relaxed_in": "BEEF-vdW", "starting_structure": "a calculated one from the Materials Project", "before_relaxation": {"space_group": "Cmc2_1", "cell": {"a": 9.332, "b": 5.45, "c": 4.93}, "sites": [["Zn", "8b", 0.1648, 0.1592, 0], ["P", "4a", 0, 0.3404, 0.4871], ["N", "4a", 0, 0.3821, 0.8326], ["N", "8b", 0.1441, 0.1962, 0.4048]]}}, "values": {"volume_Å3_per_atom": 10.83, "density_g_per_cm3": 5.21, "formation_energy_eV_per_atom": -0.315, "band_gap_eV": 2.54, "least_direct_gap_eV": 3.29, "magnetic_order": "none"}, "notes_on_the_results": {"notes": ["Relaxed Zn₂PN₃: space group Cmc2_1, 12 atoms in the primitive cell, 10.83 Å³ per atom, 5.21 g/cm³", "Neighbours: Zn has 4 N (2 at 2.03, 1 at 2.04 and 1 at 2.16 Å) [ZnN₄ tetrahedron, angles 105 to 114°]. P has 4 N (2 at 1.62, 1 at 1.71 and 1 at 1.74 Å). N1 has 2 P at 1.71 and 1.74 Å (124° apart) and 2 Zn at 2.16 Å. N2 has 1 P at 1.62 Å and 3 Zn (2 at 2.03 and 1 at 2.04 Å). The shortest Zn–Zn distance is 3.05 Å.", "Formation energy: −0.315 eV per atom, from hcp Zn (space group P6_3/mmc), black P (space group Cmce; measured enthalpies usually start from red P or else from white P, which lies higher) and N₂ molecules.", "Magnetism: no moments survive from a start with parallel spins.", "Band gap (BEEF-vdW): 2.54 eV, indirect, from a point near k = (1, 0.32, 0) to Γ. The least direct gap is 3.29 eV, at Γ. Here k is in the reciprocal axes of the conventional cell."]}, "run_times": {"this_calculation": ["VASP, BEEF-vdW single point, 2 runs (12 atoms): 53 s (36 k-points, spin-polarised, light settings) and 57 s (160 k-points) on 16 vCPUs (Intel Xeon).", "The learned potential PET-OMat, finite-difference Hessian to precondition DFT's relaxation (12 atoms): 8 s on 4 vCPUs (AMD EPYC).", "VASP, BEEF-vdW relaxation (12 atoms, 36 k-points, 3 steps): 61 s on 16 vCPUs (Intel Xeon).", "VASP, BEEF-vdW single point with band energies (12 atoms, 72 k-points, bands at 137 k-points): 84 s on 16 vCPUs (Intel Xeon).", "Together these used 69 vCPU-minutes."]}}